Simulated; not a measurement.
{"material": "amorphous Tm₀.₉Ti₀.₁O₁.₅₅ on 4H-SiC", "family": "amorphous insulators on GaN and silicon carbide", "design": {"channel": "4H-SiC", "host": "Tm", "guest": "Ti", "share": 0.1, "nitrogen": 0}, "what": "one cell of amorphous Tm₀.₉Ti₀.₁O₁.₅₅", "formula": "Ti4Tm36O62", "method": "Quenched from the melt with the learned potential PET-MAD, which also gave the vibrations, and relaxed with its cell in r²SCAN (our DFT code). The gap with vibrations is from one snapshot, so its difference from the gap at rest is noisy. A gap is at Γ. It passes over one filled level for every 20 anions, and up to as many empty ones that are spread over fewer than ten atoms. The optical permittivity is from r²SCAN in VASP.", "check_against_measurements": {"summary": "Barriers for holes were compared with 18 photoemission values from three groups, mostly of simple oxides on GaN. A change of insulator within one group's values was 0.63 eV off, against 1.03 eV for predicting no change, but among the metal oxides alone it was hardly better than predicting no change. Barriers for electrons failed the same check (1.6 eV off, no better than no change), and oxynitrides, the interface's own dipole and the other properties are unchecked.", "properties": {"barrier for holes": {"bar": "missed, with an error in a change of 0.63 eV, where 0.5 was allowed and predicting no change gives 1.03", "least_change_taken_as_resolved": "0.65 eV"}}, "failed": {"barrier for electrons": "an error in a change of 1.63 eV, against a bar of 0.50 and 1.60 for predicting no change"}}, "known_limit": "Against 12 measured cases on GaN and SiC, ten of this method's conduction edges were within about 0.8 eV, as often high as low. MgO's was about 3 eV too low, and that of an oxide of Al and Ti 1.5 eV too high. So a change in the barrier for electrons between insulators was no better than predicting none. Where our DFT code holds a lanthanide's 4f shell in the core, it uses pslibrary's PAW files with an added f projector. That projector was set by agreement with VASP, so a repeat in VASP isn't wholly independent.", "caveats": ["The learned potential treated Tm as Lu. DFT has Tm with its 4f shell in the core, so the edges leave out any 4f levels.", "By our own rule, a cell is partly crystallised if its cations' strongest Bragg peak is over half a perfect crystal's. Glassy ones have 0.15 to 0.4 of it, and some lie between.", "The hybrid's gaps of these glasses can miss those of real films by about 2 eV either way. Silica's is 9.9 eV against a measured 8.9 (Afanas'ev and Stesmans, 2000), and MgO's barriers on GaN are 2.3 eV for holes and 0.1 for electrons, against a measured 1.2 and 2.8 (Supardan and colleagues, 2019)."], "quench_ps": 14.7, "partly_crystallised": true, "density_g_cm3": 8.718, "optical_permittivity_zz": 3.93, "gap_ev": {"r2scan": 3.828, "hse06": 5.098, "dielectric_dependent_pbe0": 5.913, "dielectric_dependent_pbe0_with_vibrations": 5.733}, "cations": {"Ti": {"anions_around": 5.75, "median_bond_angstrom": 1.954}, "Tm": {"anions_around": 6.278, "median_bond_angstrom": 2.244}}, "largest_force_left_ev_angstrom": 0.032, "structure_from_learned_potential": {"lattice_angstrom": [[11.107, 0.0, 0.0], [0.0, 11.107, 0.0], [0.0, 0.0, 11.107]], "sites_fractional": [["O", 0.6232, 0.2995, 0.9958], ["O", 0.4482, 0.3087, 0.6948], ["Tm", 0.7842, 0.8677, 0.9272], ["O", 0.9211, 0.7496, 0.0293], ["Tm", 0.3338, 0.1969, 0.8137], ["Tm", 0.1368, 0.0961, 0.567], ["O", 0.2285, 0.4419, 0.5153], ["Tm", 0.6068, 0.2715, 0.574], ["O", 0.0701, 0.4365, 0.92], ["O", 0.9349, 0.5909, 0.7683], ["Tm", 0.855, 0.4386, 0.873], ["O", 0.2058, 0.3533, 0.7449], ["Tm", 0.0472, 0.7087, 0.8764], ["O", 0.4528, 0.8008, 0.7462], ["O", 0.6304, 0.5096, 0.1434], ["Tm", 0.7099, 0.038, 0.1735], ["Tm", 0.3203, 0.7125, 0.6288], ["Tm", 0.8572, 0.1822, 0.6988], ["O", 0.1876, 0.6278, 0.7554], ["Tm", 0.3703, 0.9231, 0.8658], ["O", 0.0947, 0.0092, 0.0882], ["Tm", 0.7333, 0.3471, 0.1586], ["Tm", 0.9078, 0.1086, 0.3991], ["Ti", 0.4694, 0.9755, 0.1294], ["O", 0.4157, 0.5345, 0.7365], ["O", 0.6632, 0.7308, 0.0171], ["O", 0.6598, 0.8928, 0.5437], ["O", 0.766, 0.0295, 0.7893], ["O", 0.8196, 0.4351, 0.3157], ["O", 0.7878, 0.2339, 0.5112], ["Tm", 0.6295, 0.1263, 0.8816], ["O", 0.4172, 0.5896, 0.5085], ["O", 0.3733, 0.3417, 0.9419], ["Tm", 0.4641, 0.3919, 0.1169], ["O", 0.3234, 0.2895, 0.219], ["O", 0.1528, 0.1874, 0.9358], ["O", 0.1674, 0.6897, 0.5003], ["O", 0.8726, 0.4738, 0.0675], ["O", 0.8567, 0.7468, 0.5222], ["O", 0.2423, 0.0299, 0.7393], ["Tm", 0.0024, 0.6683, 0.4008], ["Tm", 0.7227, 0.8133, 0.383], ["Tm", 0.2429, 0.1505, 0.1104], ["Ti", 0.3774, 0.4369, 0.5904], ["O", 0.9427, 0.5213, 0.5202], ["O", 0.4855, 0.0672, 0.771], ["O", 0.176, 0.6168, 0.031], ["Tm", 0.2287, 0.7875, 0.0997], ["O", 0.8332, 0.1872, 0.2116], ["Tm", 0.7795, 0.6325, 0.1354], ["Tm", 0.9646, 0.1616, 0.074], ["O", 0.7261, 0.762, 0.7639], ["O", 0.4119, 0.8309, 0.0359], ["O", 0.0858, 0.283, 0.1692], ["O", 0.8245, 0.9592, 0.3057], ["O", 0.0049, 0.2786, 0.4489], ["O", 0.5349, 0.1161, 0.4939], ["O", 0.6336, 0.6693, 0.3062], ["Tm", 0.2834, 0.6006, 0.3604], ["Tm", 0.5063, 0.6884, 0.1559], ["O", 0.6852, 0.2731, 0.7538], ["O", 0.5764, 0.8897, 0.224], ["O", 0.2635, 0.1834, 0.4528], ["Ti", 0.8575, 0.3869, 0.4613], ["O", 0.0834, 0.0153, 0.3967], ["O", 0.3715, 0.0761, 0.9876], ["Tm", 0.7885, 0.6072, 0.6454], ["O", 0.3402, 0.8818, 0.5239], ["Tm", 0.1676, 0.3236, 0.3558], ["Tm", 0.4403, 0.1925, 0.3456], ["O", 0.6874, 0.5262, 0.8096], ["Tm", 0.5695, 0.6802, 0.8537], ["O", 0.8575, 0.9972, 0.0538], ["O", 0.0454, 0.1496, 0.7353], ["O", 0.4552, 0.5649, 0.9771], ["O", 0.4197, 0.5273, 0.2482], ["Tm", 0.2814, 0.5121, 0.8884], ["O", 0.341, 0.7543, 0.2576], ["O", 0.1154, 0.5169, 0.2966], ["Tm", 0.0836, 0.4998, 0.6504], ["O", 0.1103, 0.7904, 0.2598], ["Tm", 0.5457, 0.4002, 0.8405], ["O", 0.329, 0.0121, 0.228], ["O", 0.6179, 0.9817, 0.0043], ["O", 0.9062, 0.2477, 0.9138], ["O", 0.4667, 0.3645, 0.4719], ["O", 0.534, 0.1192, 0.1818], ["Tm", 0.9595, 0.8761, 0.1795], ["Tm", 0.0921, 0.002, 0.8653], ["Tm", 0.2394, 0.9016, 0.3624], ["Tm", 0.4974, 0.9639, 0.6], ["O", 0.7059, 0.4587, 0.5318], ["Ti", 0.0719, 0.2916, 0.8295], ["O", 0.9233, 0.0411, 0.5758], ["O", 0.9514, 0.3617, 0.7142], ["O", 0.5802, 0.3232, 0.2742], ["O", 0.9611, 0.8712, 0.8089], ["Tm", 0.0617, 0.4722, 0.1146], ["Tm", 0.5802, 0.495, 0.3652], ["O", 0.8717, 0.7259, 0.272], ["Tm", 0.8231, 0.8939, 0.6505], ["O", 0.1942, 0.8459, 0.9117]]}, "structure_after_r2scan": {"lattice_angstrom": [[11.132, -0.296, 0.013], [-0.296, 11.362, 0.162], [0.013, 0.162, 10.951]], "sites_fractional": [["O", 0.6717, 0.2788, 0.9739], ["O", 0.465, 0.3217, 0.7294], ["Tm", 0.7729, 0.8638, 0.9081], ["O", 0.8918, 0.746, 0.0045], ["Tm", 0.3446, 0.1999, 0.8318], ["Tm", 0.1802, 0.07, 0.5703], ["O", 0.2326, 0.4516, 0.5236], ["Tm", 0.6093, 0.2901, 0.5925], ["O", 0.0716, 0.3969, 0.9355], ["O", 0.9364, 0.5673, 0.768], ["Tm", 0.8435, 0.3964, 0.8612], ["O", 0.2237, 0.3662, 0.7513], ["Tm", 0.0319, 0.7044, 0.8696], ["O", 0.4517, 0.8157, 0.7473], ["O", 0.6005, 0.4791, 0.0785], ["Tm", 0.716, 0.0252, 0.1637], ["Tm", 0.2919, 0.75, 0.6434], ["Tm", 0.8772, 0.172, 0.6747], ["O", 0.1823, 0.627, 0.7574], ["Tm", 0.3844, 0.9312, 0.8807], ["O", 0.0851, 0.0197, 0.0871], ["Tm", 0.7031, 0.3218, 0.1602], ["Tm", 0.9352, 0.1093, 0.3747], ["Ti", 0.4668, 0.9945, 0.1347], ["O", 0.4251, 0.5364, 0.7907], ["O", 0.6377, 0.7254, 0.9968], ["O", 0.6597, 0.891, 0.5207], ["O", 0.7629, 0.0149, 0.7596], ["O", 0.7933, 0.4353, 0.3039], ["O", 0.7854, 0.2411, 0.5022], ["Tm", 0.6551, 0.1222, 0.8665], ["O", 0.3902, 0.6199, 0.5657], ["O", 0.3712, 0.3502, 0.9712], ["Tm", 0.4233, 0.4261, 0.1495], ["O", 0.3137, 0.2866, 0.2396], ["O", 0.1645, 0.1808, 0.9321], ["O", 0.1677, 0.7251, 0.4839], ["O", 0.8546, 0.4521, 0.0575], ["O", 0.8576, 0.7405, 0.5042], ["O", 0.2581, 0.024, 0.7641], ["Tm", 0.0027, 0.6674, 0.3807], ["Tm", 0.7287, 0.8064, 0.3627], ["Tm", 0.2344, 0.1518, 0.1215], ["Ti", 0.3765, 0.4549, 0.6319], ["O", 0.9495, 0.5206, 0.509], ["O", 0.4937, 0.0755, 0.7739], ["O", 0.1174, 0.6048, 0.0186], ["Tm", 0.2334, 0.7388, 0.0973], ["O", 0.8285, 0.1824, 0.2013], ["Tm", 0.7635, 0.616, 0.107], ["Tm", 0.9625, 0.1617, 0.0627], ["O", 0.7272, 0.7528, 0.7424], ["O", 0.4012, 0.8522, 0.0606], ["O", 0.0827, 0.2723, 0.1748], ["O", 0.8457, 0.9485, 0.2877], ["O", 0.9952, 0.2925, 0.4229], ["O", 0.5353, 0.1357, 0.5081], ["O", 0.6492, 0.6562, 0.2729], ["Tm", 0.2901, 0.6028, 0.3914], ["Tm", 0.4978, 0.7127, 0.1664], ["O", 0.7237, 0.2705, 0.7443], ["O", 0.5808, 0.8901, 0.2302], ["O", 0.2768, 0.2049, 0.4806], ["Ti", 0.8571, 0.3842, 0.4476], ["O", 0.1097, 0.0329, 0.3849], ["O", 0.3788, 0.0851, 0.0045], ["Tm", 0.7989, 0.5992, 0.643], ["O", 0.3217, 0.9265, 0.5357], ["Tm", 0.1761, 0.3295, 0.3724], ["Tm", 0.4393, 0.1848, 0.3499], ["O", 0.6873, 0.5184, 0.8037], ["Tm", 0.5667, 0.6757, 0.8221], ["O", 0.8537, 0.9925, 0.0305], ["O", 0.0701, 0.141, 0.7176], ["O", 0.3606, 0.5966, 0.0535], ["O", 0.4358, 0.5482, 0.2904], ["Tm", 0.2587, 0.5054, 0.9055], ["O", 0.3382, 0.7561, 0.2745], ["O", 0.1277, 0.5214, 0.2935], ["Tm", 0.0831, 0.4957, 0.647], ["O", 0.1074, 0.7931, 0.2389], ["Tm", 0.5532, 0.4032, 0.8888], ["O", 0.3436, 0.0303, 0.2467], ["O", 0.6078, 0.9832, 0.9978], ["O", 0.9171, 0.2137, 0.8849], ["O", 0.4775, 0.4138, 0.5158], ["O", 0.5607, 0.127, 0.1915], ["Tm", 0.9584, 0.866, 0.1505], ["Tm", 0.0956, 0.9965, 0.8697], ["Tm", 0.234, 0.8916, 0.3561], ["Tm", 0.5113, 0.9728, 0.6013], ["O", 0.7179, 0.4587, 0.534], ["Ti", 0.0835, 0.2795, 0.8193], ["O", 0.9268, 0.0386, 0.5508], ["O", 0.9709, 0.3487, 0.7043], ["O", 0.554, 0.3384, 0.2855], ["O", 0.9633, 0.87, 0.7896], ["Tm", 0.037, 0.4546, 0.1217], ["Tm", 0.6014, 0.4957, 0.3748], ["O", 0.8733, 0.7099, 0.2465], ["Tm", 0.8285, 0.8892, 0.6259], ["O", 0.1879, 0.8374, 0.9242]]}, "run_times": ["r²SCAN and HSE06 on the channel's crystal in our DFT code (8 atoms): 8 s on 16 vCPUs (Intel Xeon).", "melt, quench and vibrations of the glass with PET-MAD, 6 runs (102 atoms): 2,441 to 3,265 s each on 4 vCPUs (AMD EPYC).", "r²SCAN relaxation of the glass in our DFT code, 6 runs (102 atoms): 135 to 993 s each on 16 vCPUs (AMD EPYC, Intel Xeon).", "levels of the glass in our DFT code, once with HSE06 and twice with dielectric-dependent PBE0, 6 runs (102 atoms): 240 to 572 s each on 16 vCPUs (AMD EPYC, Intel Xeon).", "melt and quench of the insulator on the channel with PET-MAD, 10 runs (272 atoms): 594 to 1,373 s each on 16 vCPUs (AMD EPYC, Intel Xeon).", "r²SCAN relaxation of the stack in our DFT code, 10 runs (368 atoms): 253 to 580 s each on 16 vCPUs (Intel Xeon)."]}